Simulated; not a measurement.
{"formula": "TiCoSb", "space_group": "F-43m", "property": "relaxed structure and ground state", "method": {"name": "optB88-vdW", "program": "VASP 6.6.1", "in_general": "The crystal is relaxed with density functional theory in VASP, a plane-wave PAW code, using optB88-vdW, a nonlocal van der Waals functional, with spin. DFT starts from a learned potential's guess (PET-MAD or PET-OMat) where that lies near the starting structure, and from the starting structure too where the guess goes far. A few collinear magnetic orders are tried wherever a moment survives, and the relaxation keeps the starting symmetry unless such an order lowers it. All this is at 0 K, for perfectly ordered crystals, without zero-point energy, spin–orbit coupling or a Hubbard U. VASP gives the energies, forces and stresses, and our own optimiser moves the atoms and the cell, with the stress corrected for the finite cutoff."}, "structure": {"cell": {"a": 5.887}, "sites": [["Ti", "4a", 0, 0, 0], ["Co", "4c", 0.25, 0.25, 0.25], ["Sb", "4b", 0.5, 0.5, 0.5]], "relaxed_in": "optB88-vdW", "starting_structure": "a calculated one from the Materials Project", "before_relaxation": {"space_group": "F-43m", "cell": {"a": 5.857}, "sites": [["Ti", "4a", 0, 0, 0], ["Co", "4c", 0.25, 0.25, 0.25], ["Sb", "4b", 0.5, 0.5, 0.5]]}}, "values": {"volume_Å3_per_atom": 17.0, "density_g_per_cm3": 7.44, "formation_energy_eV_per_atom": -0.654, "band_gap_eV": 1.05, "least_direct_gap_eV": 1.71, "magnetic_order": "none"}, "notes_on_the_results": {"notes": ["Relaxed TiCoSb: space group F-43m, 3 atoms in the primitive cell, 17.00 Å³ per atom, 7.44 g/cm³", "Neighbours: Ti has 4 Co at 2.55 Å and 6 Sb at 2.94 Å. Co has 4 Sb at 2.55 Å and 4 Ti at 2.55 Å. Sb has 4 Co at 2.55 Å and 6 Ti at 2.94 Å.", "Formation energy: −0.654 eV per atom, from hcp Ti (space group P6_3/mmc), ferromagnetic hcp Co (space group P6_3/mmc) and rhombohedral Sb (space group R-3m).", "Magnetism: no moments survive from a start with parallel spins.", "Band gap (optB88-vdW): 1.05 eV, indirect, from Γ to X. The least direct gap is 1.71 eV, at a point near k = (0.21, 0.21, 0). Here k is in the reciprocal axes of the conventional cell."]}, "run_times": {"this_calculation": ["VASP, optB88-vdW single point, 2 runs (3 atoms): 18 s (7×7×7 k-mesh) and 55 s (5×5×5 k-mesh, spin-polarised, light settings) on 16 vCPUs.", "The learned potential PET-OMat, finite-difference Hessian to precondition DFT's relaxation (3 atoms): 7 s on 4 vCPUs (AMD EPYC).", "VASP, optB88-vdW relaxation (3 atoms, 5×5×5 k-mesh, 3 steps): 85 s on 16 vCPUs (AMD EPYC).", "VASP, optB88-vdW single point with band energies (3 atoms, 6×6×6 k-mesh, bands at 73 k-points): 30 s on 16 vCPUs (AMD EPYC).", "Together these used 51 vCPU-minutes."]}}